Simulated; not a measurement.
{"formula": "Ti3Se2S4", "space_group": "P3m1", "property": "band gap", "method": {"name": "HSE06, without phonons or spin–orbit coupling", "program": "dft", "known_error": "In our tests HSE06 closed several narrow gaps, of up to 0.3 eV, and an optical one of 0.75 eV. A zero can also be false where the real crystal has a lower symmetry."}, "notes": ["The calculation keeps the crystal's symmetry, so it could miss a gap that needs orbitals or charges to order, or atoms to pair."], "values": {"band_gap_eV": 0.0}, "structure": {"cell": {"a": 3.452, "c": 17.617}, "sites": [["Ti", "1a", 0, 0, 0], ["Ti", "1a", 0, 0, 0.3212], ["Ti", "1a", 0, 0, 0.6595], ["Se", "1b", "1/3", "2/3", 0.412], ["Se", "1b", "1/3", "2/3", 0.7502], ["S", "1b", "1/3", "2/3", 0.079], ["S", "1c", "2/3", "1/3", 0.2451], ["S", "1c", "2/3", "1/3", 0.5831], ["S", "1c", "2/3", "1/3", 0.9211]], "relaxed_in": "r²SCAN+rVV10", "starting_structure": "a calculated one from the Materials Project"}, "ground_state": {"method": "r²SCAN+rVV10", "program": "dft", "energy_above_hull_meV_per_atom": 2, "band_gap_eV": 0.0, "magnetic_order": "none"}, "notes_on_the_results": {"notes": ["The bands touch, cross or nearly do, so any gap is under 0.05 eV.", "The band edges aren't followed once the gap has closed, so how far the bands overlap or have crossed is unknown."]}, "run_times": {"this_property": ["HSE06 single point with band energies (9 atoms, 144 k-points, bands at 2 k-points): 44 s on 16 vCPUs (AMD EPYC).", "HSE06 single point (9 atoms, 144 k-points): 31 s on 16 vCPUs (AMD EPYC).", "Together these used 20 vCPU-minutes."]}}